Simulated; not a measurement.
{"material": "amorphous Al₇₀Hf₃₀ oxynitride with 39% N", "family": "amorphous high-κ oxides", "design": {"base": "Al", "second": "Hf", "second_percent": 30, "third": null, "third_percent": 0, "fourth": null, "fourth_percent": 0, "nitrogen": 39}, "nominal_atomic_percent": {"Al": 29.4, "Hf": 12.6, "N": 22.62, "O": 35.38}, "method": "The learned potential PET-MAD-S 1.6 cooled 6 melts of about 100 atoms (starting temperature 4100 to 4400 K) at 91 to 98 K/ps, with its pressure corrected to DFT's, to 45% of their starting temperature, and then to 300 K in a few ps. r²SCAN+rVV10 then relaxed each glass's atoms and volume at 0 K. Springs kept the hot anions from pairing. So fast a quench leaves more disorder than a real glass has, and the composition may really crystallise or unmix. VASP then calculated the cells in r²SCAN+rVV10 at one k-point, without spin. A cell counts as relaxed if no force is over 0.15 eV/Å. A learned potential proposes how the ions follow a strain or a field, and directions in which it slides are pinned. That can leave one cell's modulus a fifth too high. The moduli are Voigt's averages, an upper bound. Neighbours are counted within 1.32 times the cation's usual distance to its three nearest anions, and their means are over the cations. The mean bond length averages each kind of bond's median. The formation energy is from the elements' crystals and molecules, whose runs had their own cutoff and k-meshes, with no correction. The electrons' responses are plain r²SCAN's. The spectrum is of independent electrons on a finer mesh, with the empty bands raised by HSE06's shift. Tauc's line is fitted where α is 30,000 to 200,000 per cm, and no gap is given where it ends well below the cells' lowest transitions. The index is at 633 nm, from ε∞ in a finite field, with that spectrum's dispersion.", "check_against_measurements": {"summary": "Against measurements on dense films and bulk glasses of oxides and oxynitrides, this method's mean error, and its root-mean-square error in a change, were: density 1% low and 5% (45 cases); Young's modulus 18% low and 21% (29 cases); index 1% high and 3% (34 cases); dielectric constant κ 3% low and 37% (76 cases); Tauc gap 13% low and 23% (31 cases, and 1 with no value). Over amorphous materials of all sorts, they were 1% high and 2% for 50 bond lengths, and 1% high and 13% for 53 coordination numbers. No formation energy or thermal conductivity was compared.", "properties": {"density": {"bar": "met", "least_change_taken_as_resolved": "12%"}, "Young's modulus": {"bar": "missed, with an error in a change of 21% (23% among films), against a bar of 11% and 64% for predicting no change", "least_change_taken_as_resolved": "26%"}, "refractive index": {"bar": "missed, with an error in a change of 4.1% among films, against a bar of 3.5% and 19% for predicting no change", "least_change_taken_as_resolved": "7%"}, "dielectric constant κ": {"bar": "missed, with an error in a change of 37% (45% among films), against a bar of 15% and 90% for predicting no change", "least_change_taken_as_resolved": "57%"}, "Tauc gap": {"bar": "missed, with an error in a change of 23%, against a bar of 9% and 39% for predicting no change", "least_change_taken_as_resolved": "26%"}, "mean bond length": {"bar": "missed, with an error in a change of 2.7% among films, against a bar of 2% and 22% for predicting no change", "least_change_taken_as_resolved": "4%"}, "mean coordination number": {"bar": "missed, with an error in a change of 13% (15% among films), against a bar of 10% and 69% for predicting no change", "least_change_taken_as_resolved": "17%"}}}, "density_g_per_cm3": {"mean": 5.611, "standard_error": 0.066, "cells": 6}, "youngs_modulus_gpa": {"mean": 181.641, "standard_error": 3.461, "cells": 6}, "refractive_index": {"mean": 2.034, "standard_error": 0.014, "cells": 4}, "static_dielectric_constant": {"mean": 12.385, "standard_error": 0.767, "cells": 4}, "tauc_gap_ev": {"mean": 4.173, "standard_error": 0.169, "cells": 4}, "mean_coordination": {"mean": 4.734, "standard_error": 0.042, "cells": 6}, "mean_bond_length_angstrom": {"mean": 1.948, "standard_error": 0.005, "cells": 6}, "formation_energy_ev_per_atom": {"mean": -2.567, "standard_error": 0.007, "cells": 6}, "reuss_lower_bound_on_youngs_modulus_gpa": 172.9, "neighbours": {"Al": {"N": {"number": 1.807, "median_distance_angstrom": 1.879}, "O": {"number": 2.472, "median_distance_angstrom": 1.806}}, "Hf": {"N": {"number": 2.737, "median_distance_angstrom": 2.142}, "O": {"number": 3.053, "median_distance_angstrom": 2.136}}, "N": {"Al": {"number": 2.338, "median_distance_angstrom": 1.879}, "Hf": {"number": 1.529, "median_distance_angstrom": 2.142}}, "O": {"Al": {"number": 2.052, "median_distance_angstrom": 1.806}, "Hf": {"number": 1.094, "median_distance_angstrom": 2.136}}}, "spectrum": {"note": "Near and below the gap it includes the defect states that so fast a quench leaves.", "photon_energy_ev": [3.2, 3.7, 4.2, 4.7, 5.2, 5.7, 6.2, 6.7, 7.2], "epsilon_2": [0.0, 0.003, 0.051, 0.314, 0.807, 1.672, 2.507, 3.109, 3.585]}, "notes_on_the_results": {"remarks": ["HSE06's highest filled and lowest empty levels at Γ, which may be a defect's, lie 3.83, 4.07, 4.43, 3.56 eV apart in the cells. It puts the six levels on each side of the gap 0.88 eV further apart, on average, than r²SCAN does.", "Tauc's line is fitted to the cells' mean r²SCAN spectrum of independent electrons, raised by that much, where α is 30,000 to 200,000 cm⁻¹. α first reaches 10,000 cm⁻¹ at 4.45 eV and 100,000 cm⁻¹ at 5.30 eV.", "The cells' own indices are 2.038, 1.998, 2.067, 2.031, and those cells' mean density is 5.587 g/cm³."]}, "run_times": ["melt and quench on the learned potential PET-MAD-S 1.6 (with VASP's single points, to correct its pressure), 6 runs (100 atoms): 3,131 to 8,741 s each on 4 vCPUs (AMD EPYC, Intel Xeon).", "r²SCAN+rVV10 relaxation in VASP, 6 runs (100 atoms): 246 to 717 s each on 16 vCPUs (AMD EPYC, Intel Xeon).", "r²SCAN response to a field in VASP, 4 runs (100 atoms): 1,049 to 1,281 s each on 16 vCPUs (AMD EPYC, Intel Xeon).", "r²SCAN+rVV10 force constants in VASP, 4 runs (100 atoms): 392 to 657 s each on 16 vCPUs (AMD EPYC).", "r²SCAN+rVV10 elastic constants in VASP, 6 runs (100 atoms): 687 to 1,460 s each on 16 vCPUs (AMD EPYC, Intel Xeon).", "HSE06 levels in VASP, 4 runs (100 atoms): 68 to 199 s each on 16 vCPUs (AMD EPYC).", "r²SCAN optical spectrum in VASP, 4 runs (100 atoms): 458 to 608 s each on 16 vCPUs (AMD EPYC)."]}